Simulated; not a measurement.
{"formula": "Y3Cu2Ag3", "space_group": "P-62m", "property": "electric field gradients and quadrupole couplings", "method": {"name": "r²SCAN", "program": "dft", "known_error": "In our tests on 74 crystals, 83 quadrupole couplings of various elements lay typically 10% from the measured ones, and within 25% four times in five, though small ones can be far off."}, "notes": ["The gradients are for atoms at rest. Vzz is the tensor's principal value of largest size. A coupling is the size of eQVzz/h, for the isotope's tabulated quadrupole moment Q (Stone, IAEA, INDC(NDS)-0833, 2021)."], "caution": "Some of these results are doubtful; see the notes after them.", "values": {"sites": {"Y": {"Vzz_1e21_V_per_m2": 3.5, "asymmetry": 0.51}, "Cu": {"Vzz_1e21_V_per_m2": 3.8, "asymmetry": 0.0, "Vzz_axis": "along c", "isotope": "63Cu", "quadrupole_coupling_size_MHz": 20.2, "highest_NQR_line_MHz": 10.1}, "Ag": {"Vzz_1e21_V_per_m2": 12.5, "asymmetry": 0.05}}}, "structure": {"cell": {"a": 7.229, "c": 3.723}, "sites": [["Y", "3f", 0.4022, 0, 0], ["Cu", "2d", "1/3", "2/3", 0.5], ["Ag", "3g", 0.7632, 0, 0.5]], "relaxed_in": "r²SCAN", "starting_structure": "a calculated one from the Alexandria database"}, "ground_state": {"method": "r²SCAN", "program": "dft", "energy_above_hull_meV_per_atom": 40, "magnetic_order": "none"}, "notes_on_the_results": {"notes": ["By Löwdin's projections, Cu's d orbitals hold 9.70 electrons, and dxy + dx²−y² − (dxz + dyz)/2 − dz² is +0.02, with z along the axis of Vzz. These counts move charge from anions to cations, so they compare only between sites with like neighbours, and to about 0.03 electron. A positive imbalance makes Vzz more positive, but uneven p orbitals, which aren't counted, often outweigh it.", "At Y and Ag, a coarser mesh of k-points may change the gradient by up to a quarter, or by 0.04 × 10²¹ V/m² where it is small."]}, "run_times": {"this_property": ["r²SCAN single point with electric field gradients (8 atoms, 3,168 k-points): 27 s on 16 vCPUs (AMD EPYC).", "r²SCAN single point with electric field gradients (8 atoms, 1,377 k-points): 28 s on 4 vCPUs (AMD EPYC).", "r²SCAN single point (8 atoms, 637 k-points): 19 s on 4 vCPUs (AMD EPYC).", "Together these used 10 vCPU-minutes."]}}